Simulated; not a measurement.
{"formula": "KYbSe2", "space_group": "R-3m", "property": "optical response and colour of a metal", "method": {"name": "r²SCAN+rVV10", "program": "dft", "known_error": "In our tests on 21 metals, its reflectance near 633 nm missed the measured one by 4 percentage points in the median, but by 19 to 28 in copper, TiN and AuAl₂, and in an earlier test by 38 in VN."}, "notes": ["The spectrum is that of independent particles, without local fields or spin–orbit coupling. The free electrons' damping isn't calculated, but taken as 0.1 eV. The transitions between bands are smeared by 0.1 eV, and their lifetimes, which would smooth peaks and dips, are left out.", "A reflectance is a flat surface's at normal incidence, and the colour is that of its mirror reflection in daylight. They and ε are means over polarisations. The film is free-standing and has that mean ε, and the sunlight is AM1.5G. The sphere is far smaller than the wavelength, and a value for a range is a mean over photon energy. The dip is the lowest clear local minimum from 390 to 750 nm, and its place is only rough.", "These are the figures of the magnetic order that is given, and can change much with that order. The plasma energy and colour can be far off if the moments are false. Correlation, which makes the electrons of a narrow f band heavier, is left out, so the real plasma energies are probably lower. r²SCAN+rVV10 misplaces the f levels of Yb, so the transitions from or to them are unreliable.", "The lowest plasmon is taken as the first energy at which ε₁ rises through zero with an ε₂ under 2, or under 5 if that zero is sharp. The strongest peak of energy loss can lie far higher. Over 8 eV ε₁ often grazes zero, so the plasmon can be many eV wide, and another zero could have counted. Its energy hasn't been tested against measurement.", "The remaining notes are on the crystal's structure and ground state.", "r²SCAN binds trivalent Yb too weakly, by about 0.6 eV for each Yb atom beyond its usual error, and divalent YbCl₂ by 0.4, in our tests against measurement. It also puts Yb's filled 4f levels too high, which narrows the gap of a compound of divalent Yb or closes it.", "r²SCAN+rVV10 can give a metal moments that are too large, or that the real one lacks, and can choose the wrong order."], "caution": "The crystal's structure or ground state is in some doubt; see the notes after the results.", "structure": {"cell": {"a": 4.158, "c": 22.481}, "sites": [["K", "3a", 0, 0, 0], ["Yb", "3b", 0, 0, 0.5], ["Se", "6c", 0, 0, 0.2346]], "relaxed_in": "r²SCAN+rVV10", "starting_structure": "a measured one from the Crystallography Open Database"}, "values": {"unscreened_plasma_energy_of_free_electrons_eV": 1.33, "polarisation_of_plasmon_and_onset": "across c", "lowest_plasmon_eV": 12.89, "interband_onset_eV": null, "reflectance_percent": {"450 nm": 19, "550 nm": 13, "633 nm": 10, "650 nm": 9}, "permittivity_at_633_nm": {"ε1": 3.6, "ε2": 0.57}, "dip_in_reflectance": {"wavelength_nm": 700, "reflectance_percent": 8}, "interband_ε2": {"0.5 eV": 2.5, "0.75 eV": 5.0, "1 eV": 2.7, "1.25 eV": 1.1, "1.5 eV": 3.0, "2 eV": 0.47, "3 eV": 1.2, "5 eV": 3.9}, "colour_CIELAB": {"L*": 42, "a*": -1, "b*": -13, "C*": 13}, "sunlight_absorbed_by_an_opaque_piece_percent": 83, "daylight_through_a_10_nm_film_percent": 94, "width_of_hyperbolic_range_eV": null, "absorption_of_a_small_sphere_in_water_um2_per_um3": {"400 to 700 nm": 2.3, "700 to 1350 nm": 7.3}, "mean_interband_ε2_from_800_to_2500_nm": 3.1}, "ground_state": {"method": "r²SCAN+rVV10", "program": "dft", "energy_above_hull_meV_per_atom": 0, "magnetic_order": "antiferromagnetic"}, "notes_on_the_results": {"notes": ["The free electrons' plasma energy is 1.33 eV (1.6 across c and 0.3 along c). The plasmon is given for light polarised across c, where the crystal conducts best. That polarisation's ε₁ first rises through zero at 0.57 eV, but with an ε₂ of 6.7 that is too damped to count as a plasmon. The lowest zero that is sharp, or has little loss, is the plasmon at 12.89 eV.", "Up to 8 eV, the mean ε₂ of the transitions between bands has 5 peaks, of which the lowest in energy and the most prominent are 3.1 at 1.5 eV, 1.8 at 2.9 eV, 6.5 at 4.0 eV and 7.6 at 6.6 eV. For light polarised across c, the ε₂ of the transitions between bands is already over 1 at 0.3 eV, the lowest energy that is looked at, so no onset is given. But it falls under 1 higher up. Counting only energies below 5 eV, it stays there longest from 1.81 eV, and that stretch ends at 3.43 eV. A clear window, in which it stays under 1 just above the plasmon, is looked for only where the plasmon lies under 5 eV.", "At 633 nm, depending on the polarisation, it reflects 8% across c and 13% along c, a contrast of 5 points.", "Between 0.5 and 5 eV, a small sphere of it in water absorbs with its most prominent peak at 0.83 eV, where its cross-section for each volume is 14 μm² per μm³ and ε is −2.4 + 2.8i for the polarisation that absorbs most. By 5 eV that cross-section has risen further, to 28. The sphere's plasmon needs ε₁ near −3.5 and a small ε₂.", "From 0.3 eV, the lowest energy that is looked at, to 0.53 eV the crystal is hyperbolic: ε₁ is negative for one polarisation and positive for another, and in both larger in size than ε₂. The loss matters least at 0.44 eV, where ε is −11 + 7.1i across c and 6.8 + 1.2i along c. Its upper end is set by the negative ε₁, and just beyond it ε is −3.9 + 4.2i across c.", "The order of its spins splits polarisations that the structure makes alike, so its contrast between polarisations and any hyperbolic range may owe something to that order, and aren't given as values.", "The remaining notes are on the crystal's structure and ground state.", "With an open 4f shell on Yb, the crystal may really have a gap: in our tests r²SCAN left none in NaYbS₂, to which HSE06 gave 2.2 eV."]}, "run_times": {"this_property": ["r²SCAN+rVV10 single point with independent-particle optics (8 atoms, 1,024 k-points, 72 empty bands, spin-polarised): 1.8 h on 16 vCPUs (AMD EPYC)."]}}